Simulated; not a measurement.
{"formula": "Cs2KInCl6", "space_group": "Fm-3m", "property": "band gap", "method": {"name": "HSE06, without phonons or spin–orbit coupling, but for the values that name the coupling", "program": "dft"}, "structure": {"cell": {"a": 10.859}, "sites": [["Cs", "8c", 0.25, 0.25, 0.25], ["K", "4a", 0, 0, 0], ["In", "4b", 0.5, 0.5, 0.5], ["Cl", "24e", 0.2688, 0, 0]], "relaxed_in": "r²SCAN+rVV10", "starting_structure": "a calculated one from the Materials Project"}, "values": {"band_gap_eV": 5.18, "gap_type": "direct", "valence_top_at": "Γ", "conduction_bottom_at": "Γ", "least_direct_gap_eV": 5.18, "band_gap_with_spin_orbit_eV": 5.16}, "ground_state": {"method": "r²SCAN+rVV10", "program": "dft", "energy_above_hull_meV_per_atom": 0, "band_gap_eV": 4.37, "magnetic_order": "none"}, "notes_on_the_results": {"notes": ["The gap with spin–orbit coupling is HSE06's, less the 0.02 eV that the coupling takes from the gap in r²SCAN on this structure."], "on_the_method": {"known_error": "In our tests on ten ionic halides to which it gave 4 to 6 eV, HSE06 was 1.1 to 2.6 eV narrower than the measured band gap."}}, "run_times": {"this_property": ["HSE06 single point with band energies (10 atoms, 16 k-points, bands at 2 k-points): 15 s on 16 vCPUs (Intel Xeon).", "r²SCAN single point, 2 runs (10 atoms): 6 s (3×3×3 k-mesh) and 9 s (5×5×5 k-mesh) on 4 vCPUs (Intel Xeon).", "r²SCAN single point with band energies, 2 runs (10 atoms, 3×3×3 k-mesh): 6 s (bands at 2 k-points) and 9 s (bands at 20 k-points) on 4 vCPUs (Intel Xeon).", "r²SCAN+SOC single point with band energies (10 atoms, 3×3×3 k-mesh, with a search for the band edges over many further k-points): 5 s on 16 vCPUs (Intel Xeon).", "Together these used 7.3 vCPU-minutes.", "Of these, the runs added for a study of the band edges with spin–orbit coupling (methods run: r²SCAN, r²SCAN+SOC) used 3.3 vCPU-minutes.", "A calculation may also rest on runs that weren't added for it."]}}